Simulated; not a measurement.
{"material": "ZrSSe (S–Zr–Se from the bottom) on HfSe₂, parallel", "series": ["One layer on HfSe₂, parallel, on a common lattice: the upper layer changes", "ZrSSe (S–Zr–Se from the bottom) on one layer, parallel, on a common lattice: the lower layer changes"], "method": "Plane-wave PAW DFT in VASP, with static nuclei and a dipole correction, for a free-standing stack. It's relaxed in r²SCAN+rVV10 at 380 eV and 12×12 k-points, and again in each of rev-vdW-DF2, optB86b-vdW and LDA, on that method's own lattice. The layers are strained to one lattice, at which their tensions cancel, so there is no moiré. HSE06-D3(BJ) gives single points on the r²SCAN+rVV10 structures, at 350 eV and 9×9 k-points. Levels are generalised Kohn–Sham ones, on the mesh and the lines of symmetry, or for HSE06 on its mesh and at the main method's edges and valleys. Spin–orbit coupling is left out unless it's named, and starts with spin were tried in r²SCAN+rVV10. Each layer's type of structure is assumed, and it may never have been made in that form. The whole upper layer is shifted along the cell's long diagonal, and at each shift only its mean place in the plane is held. Each stacking keeps its symmetry, which in the hollows is threefold. Barriers and stresses are read from a Fourier series through those energies and slopes. Real bilayers switch by moving their walls, so the barrier gives no coercive field. Where a gap is closed, or so small that the smearing lets charge cross it, those k-points are too few. So unless a doubt says otherwise, the levels there, and any step and moved electrons, are from single points with 30×30 k-points and a smearing of 0.01 eV. Two hollows whose steps are subtracted share those settings. A stacking's energy is also from those points if both it and the first hollow have one. The structures, modes, binding energies, sliding curves and barriers keep the usual settings. The FFT grids are set by hand, so that compared runs share them, and VASP warns wherever one is under its accurate size.", "definitions": "In the eclipsed stacking the facing anions lie over each other, and the hollow ones are a third and two thirds of the cell's long diagonal from it. A stacking's letters are its planes' sites from the bottom, with capitals for the anions and a space between layers. Two layers are parallel if the sites run the same way from the first plane of each to its second. The binding energy is against the layers alone on the same lattice, per area of one interface, and a spacing is between the facing planes of atoms. The potential's step is the electrostatic potential in the vacuum above less that below, and so is positive where the dipole points up. An electron's vacuum level is that much higher below than above. The polarisation is the dipole per area, which is ε₀ times the step. The moved electrons are those that cross the middle of a gap as the layers are put together.", "known_errors": ["Against measurements, r²SCAN+rVV10's mean absolute error, as a share of their mean, is 16% for the steps of BN's and four dichalcogenides' parallel stacks of 2 to 6 layers (chiefly Wang et al., arXiv:2108.07659, and Cao et al., arXiv:2407.20303; 14 values, mostly too low; 18% in changes between like cases, with 13 of 16 the right way; mark met); 2.8% for a BN bilayer's steps up to 1.7 GPa (arXiv:2609.30491; 5 values, mostly too high; 13% in changes between like cases, with 10 of 10 the right way; mark met); 6% for the splittings at K between the layers of WSe₂ (2 values; 36% in changes between like cases, with 1 of 1 the right way; mark met); 7% for bilayers' shear modes (10 values, mostly too low; 29% in changes between like cases, with 4 of 4 the right way; mark met); 6% for their breathing modes (7 values, mostly too low; 48% in changes between like cases, with 5 of 5 the right way; mark met); 51% for a shear wall's width in WS₂ (Weston et al., arXiv:1911.12664, who don't define it; 1 value, too high; mark missed); 0.3% for hexagonal layers' lattice constants, against their bulk crystals' (11 values, mostly too high; 2.2% in changes between like cases, with 53 of 53 the right way; mark met); 1.6% for the distances between layers' middles, against their bulk crystals' (13 values, mostly too high; 3.4% in changes between like cases, with 67 of 67 the right way; mark met). The marks are our own, and were set beforehand.", "Barriers and binding energies weren't checked against measurements. In an early sample of these bilayers, the bridge's energy differs from the RPA's by 6% (40 cases, and 30% at worst) in r²SCAN+rVV10, and by 77% (40 cases, mostly above, and 124% at worst) in HSE06-D3(BJ). Neither the RPA nor HSE06-D3(BJ) has its own spacings, on which that energy depends steeply.", "The LDA has no long-range dispersion. Its binding energies in an early sample of bilayers differ from r²SCAN+rVV10's by 34% (144 cases, mostly below, and 50% at worst).", "In an early sample, Quantum ESPRESSO differs from VASP by 7% (47 cases, mostly below, and at worst −9.9 against +1.9 mV) in the step, and 11% (56 cases, mostly below, and 18% at worst) in the bridge's energy. Each such percentage is the sum of the differences' sizes over the sum of the values'. A later case can differ by more than the sample's worst.", "A Janus layer's own step differs between the codes through Quantum ESPRESSO's potentials, which were made for PBE. In one MoSSe layer its step is 11% under VASP's with PseudoDojo's and 5% over with SG15's, while harder potentials move VASP's by under 2%.", "Band edges and gaps weren't checked against measurements. These methods' gaps, HSE06's included, are usually under a free layer's quasiparticle gap."], "doubts": ["Some of these results are doubtful; see the notes after them."], "layers_from_the_bottom": [{"layer": "HfSe₂", "structure": "octahedral (T)", "r²SCAN+rVV10": {"own_lattice_constant_A": 3.748, "strain_percent": -0.2, "size_of_its_own_step_V": 0.0}}, {"layer": "ZrSSe (S–Zr–Se from the bottom)", "structure": "octahedral (T)", "r²SCAN+rVV10": {"own_lattice_constant_A": 3.733, "strain_percent": 0.21, "size_of_its_own_step_V": 0.076}}], "symmetry": "The two hollow stackings aren't related by symmetry, so they can differ in energy, and their dipoles needn't be opposite.", "lattice_constant_A": {"r²SCAN+rVV10": 3.741, "rev-vdW-DF2": 3.723, "optB86b-vdW": 3.718, "LDA": 3.666}, "binding_energy_in_the_lower_hollow_meV_per_A2": {"r²SCAN+rVV10": 17.24, "LDA": 13.24}, "stackings": {"first hollow": {"sites": "AbC AbC", "spacing_A": {"r²SCAN+rVV10": 3.059, "rev-vdW-DF2": 2.966, "optB86b-vdW": 2.976, "LDA": 2.817}, "potential's_step_mV": {"r²SCAN+rVV10": -77.0, "rev-vdW-DF2": -55.6, "optB86b-vdW": -51.8, "LDA": -84.2, "HSE06-D3(BJ)": -60.2}, "upward_force_left_on_the_upper_layer_eV_per_A_per_cell": {"HSE06-D3(BJ)": -0.123}, "electrons_moved_up_1e12_per_cm2": {"r²SCAN+rVV10": [0.55]}, "shear_mode_of_rigid_layers_per_cm": {"r²SCAN+rVV10": 16.2, "rev-vdW-DF2": 17.0, "optB86b-vdW": 16.8, "LDA": 18.2}, "breathing_mode_of_rigid_layers_per_cm": {"r²SCAN+rVV10": 31.6, "rev-vdW-DF2": 33.1, "optB86b-vdW": 32.6, "LDA": 36.4}, "gap_eV": {"r²SCAN+rVV10": 0.751, "LDA": 0.143, "HSE06": 1.114}, "valence_and_conduction_edges_against_the_vacuum_above_eV": {"r²SCAN+rVV10": [-5.966, -5.215], "LDA": [-5.635, -5.492], "HSE06": [-6.141, -5.027]}, "their_places": {"r²SCAN+rVV10": ["Γ, with 99% and 1% on the layers from the bottom", "M, with 8% and 92% on the layers from the bottom"], "rev-vdW-DF2 with spin–orbit coupling": ["Γ, with 99% and 1% on the layers from the bottom", "M, with 11% and 89% on the layers from the bottom"], "HSE06": ["Γ, with 99% and 1% on the layers from the bottom", "M, with 9% and 91% on the layers from the bottom"]}}, "second hollow": {"sites": "AbC BcA", "energy_over_the_first_hollow_meV_per_cell": {"r²SCAN+rVV10": 22.86, "optB86b-vdW": 29.64, "LDA": 42.54, "HSE06-D3(BJ)": 36.48}, "spacing_A": {"r²SCAN+rVV10": 3.196, "rev-vdW-DF2": 3.126, "optB86b-vdW": 3.132, "LDA": 3.015}, "potential's_step_mV": {"r²SCAN+rVV10": -116.7, "rev-vdW-DF2": -100.8, "optB86b-vdW": -92.7, "LDA": -141.6, "HSE06-D3(BJ)": -99.9}, "upward_force_left_on_the_upper_layer_eV_per_A_per_cell": {"HSE06-D3(BJ)": -0.116}, "electrons_moved_up_1e12_per_cm2": {"r²SCAN+rVV10": [1.28]}, "shear_mode_of_rigid_layers_per_cm": {"r²SCAN+rVV10": 10.4, "rev-vdW-DF2": 9.5, "optB86b-vdW": 9.6, "LDA": 7.3}, "breathing_mode_of_rigid_layers_per_cm": {"r²SCAN+rVV10": 29.5, "rev-vdW-DF2": 30.1, "optB86b-vdW": 29.9, "LDA": 30.6}, "gap_eV": {"r²SCAN+rVV10": 0.715, "LDA": 0.075, "HSE06": 1.069}, "valence_and_conduction_edges_against_the_vacuum_above_eV": {"r²SCAN+rVV10": [-5.993, -5.278], "LDA": [-5.671, -5.596], "HSE06": [-6.169, -5.101]}, "their_places": {"r²SCAN+rVV10": ["Γ, with 99% and 1% on the layers from the bottom", "M, with 28% and 72% on the layers from the bottom"], "rev-vdW-DF2 with spin–orbit coupling": ["Γ, with 99% and 1% on the layers from the bottom", "M, with 33% and 67% on the layers from the bottom"], "HSE06": ["Γ, with 99% and 1% on the layers from the bottom", "M, with 36% and 64% on the layers from the bottom"]}}, "bridge": {"sites": "midway between the hollows", "energy_over_the_first_hollow_meV_per_cell": {"r²SCAN+rVV10": 24.92, "LDA": 34.88, "HSE06-D3(BJ)": 39.89}, "spacing_A": {"r²SCAN+rVV10": 3.214, "LDA": 2.997}, "potential's_step_mV": {"r²SCAN+rVV10": -98.3, "LDA": -125.8, "HSE06-D3(BJ)": -79.9}, "upward_force_left_on_the_upper_layer_eV_per_A_per_cell": {"HSE06-D3(BJ)": -0.115}}, "eclipsed": {"sites": "AbC CaB", "energy_over_the_first_hollow_meV_per_cell": {"r²SCAN+rVV10": 78.15, "optB86b-vdW": 81.09, "LDA": 76.23, "HSE06-D3(BJ)": 128.36}, "spacing_A": {"r²SCAN+rVV10": 3.648, "rev-vdW-DF2": 3.534, "optB86b-vdW": 3.536, "LDA": 3.399}, "potential's_step_mV": {"r²SCAN+rVV10": -101.1, "rev-vdW-DF2": -97.1, "optB86b-vdW": -90.7, "LDA": -146.2, "HSE06-D3(BJ)": -78.9}, "upward_force_left_on_the_upper_layer_eV_per_A_per_cell": {"HSE06-D3(BJ)": -0.104}}}, "sliding_between_the_hollows": {"change_in_the_step_from_the_first_to_the_second_mV": {"r²SCAN+rVV10": -39.7, "rev-vdW-DF2": -45.1, "optB86b-vdW": -40.9, "LDA": -57.4, "HSE06-D3(BJ)": -39.7}, "half_the_change_in_polarisation_pC_per_m": {"r²SCAN+rVV10": 0.176, "rev-vdW-DF2": 0.2, "optB86b-vdW": 0.181, "LDA": 0.254, "HSE06-D3(BJ)": 0.176}, "methods_agree_on_that_change's_sign": "yes", "methods_agree_on_the_lower_hollow": "yes", "barrier_from_the_lower_hollow_meV_per_cell": {"r²SCAN+rVV10": 27.1, "LDA": 43.17}, "barrier_from_the_lower_hollow_meV_per_A2": {"r²SCAN+rVV10": 2.236, "LDA": 3.71}, "barrier_from_the_higher_hollow_meV_per_cell": {"r²SCAN+rVV10": 4.23, "LDA": 0.64}, "largest_shear_stress_out_of_the_lower_hollow_MPa": {"r²SCAN+rVV10": 423.0, "optB86b-vdW": 484.0, "LDA": 603.0}}, "r²SCAN+rVV10_along_the_long_diagonal": {"shift_from_the_eclipsed_stacking_A": [0.0, 1.08, 2.16, 2.7, 3.24, 3.779, 4.319, 5.399], "energy_meV_per_cell": [78.15, 50.02, 0.0, 11.66, 24.92, 26.39, 22.86, 53.81], "spacing_A": [3.648, 3.406, 3.059, 3.133, 3.214, 3.221, 3.196, 3.435], "potential's_step_mV": [-101.1, -97.9, -77.0, -85.2, -98.3, -110.1, -116.7, -102.6]}, "r²SCAN+rVV10_structure_in_the_first_hollow": {"cell_A": [[3.2396, -1.8704, 0.0], [3.2396, 1.8704, 0.0], [0.0, 0.0, 24.0]], "fractional_positions": {"Se": "0.0000 0.0000 0.3087; 0.6667 0.6667 0.4388; 0.6667 0.6667 0.6913", "Hf": "0.3333 0.3333 0.3737", "S": "0.0000 0.0000 0.5663", "Zr": "0.3333 0.3333 0.6240"}}, "notes_on_the_results": {"doubts": ["In rev-vdW-DF2 with spin–orbit coupling and LDA the gap in the first hollow is under 0.15 eV, or closed (bands that overlap can show as a negative gap, or as a small positive one). So small a gap is rough, since the k-mesh and the smearing can move it by a few hundredths of an eV or more.", "In rev-vdW-DF2 with spin–orbit coupling and LDA the gap in the second hollow is under 0.15 eV, or closed (bands that overlap can show as a negative gap, or as a small positive one). So small a gap is rough, since the k-mesh and the smearing can move it by a few hundredths of an eV or more."]}, "run_times": ["r²SCAN+rVV10 relaxation in VASP, 15 runs (3 to 6 atoms): 58 to 511 s each on 8 vCPUs (AMD EPYC, Intel Xeon).", "r²SCAN+rVV10 relaxation in VASP, 6 runs (6 atoms): 364 to 566 s each on 16 vCPUs (AMD EPYC, Intel Xeon).", "r²SCAN+rVV10 single point and bands in VASP, 2 runs (6 atoms): 209 to 522 s each on 16 vCPUs (AMD EPYC).", "r²SCAN+rVV10 single points in VASP, 2 runs (6 atoms): 546 to 569 s each on 8 vCPUs (AMD EPYC, Intel Xeon).", "rev-vdW-DF2 relaxation in VASP, 18 runs (3 to 6 atoms): 28 to 1,457 s each on 8 vCPUs (AMD EPYC, Intel Xeon).", "rev-vdW-DF2 single point and bands in VASP, 2 runs (6 atoms): 124 to 156 s each on 8 vCPUs (AMD EPYC).", "rev-vdW-DF2 single point and bands with spin–orbit coupling in VASP, 2 runs (6 atoms): 337 to 512 s each on 16 vCPUs (AMD EPYC).", "rev-vdW-DF2 single points in VASP, 2 runs (6 atoms): 316 to 323 s each on 8 vCPUs (AMD EPYC, Intel Xeon).", "optB86b-vdW relaxation in VASP, 18 runs (3 to 6 atoms): 36 to 875 s each on 8 vCPUs (AMD EPYC, Intel Xeon).", "optB86b-vdW single point and bands in VASP, 2 runs (6 atoms): 112 to 195 s each on 8 vCPUs (AMD EPYC).", "optB86b-vdW single points in VASP, 2 runs (6 atoms): 253 to 324 s each on 8 vCPUs (AMD EPYC, Intel Xeon).", "LDA relaxation in VASP, 18 runs (3 to 6 atoms): 27 to 799 s each on 8 vCPUs (AMD EPYC, Intel Xeon).", "LDA single point and bands in VASP, 2 runs (6 atoms): 117 to 166 s each on 8 vCPUs (AMD EPYC).", "LDA single point and bands in VASP, 2 runs (6 atoms): 45 to 48 s each on 32 vCPUs (AMD EPYC).", "LDA single points in VASP, 2 runs (6 atoms): 189 to 271 s each on 8 vCPUs (AMD EPYC, Intel Xeon).", "HSE06-D3(BJ) single point in VASP, 4 runs (6 atoms): 607 to 1,207 s each on 32 vCPUs (AMD EPYC).", "r²SCAN+rVV10 single points with spin in VASP, 2 runs (6 atoms): 503 to 713 s each on 8 vCPUs (AMD EPYC).", "r²SCAN+rVV10 single points of the layers, together and alone, in VASP, 2 runs (6 atoms): 205 to 212 s each on 8 vCPUs (AMD EPYC, Intel Xeon)."]}